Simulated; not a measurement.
{"formula": "SrBi2O4", "space_group": "C2/m", "property": "point defect", "of": {"defect": "La on Sr's site"}, "method": {"name": "r²SCAN+rVV10 supercell at one k-point, searched from several starting structures in PBEsol, corrected for its size, and set against HSE06's band edges, with the energies of the states that are stable or nearly so from a larger supercell of 140 atoms", "program": "VASP 6.6.1, with our DFT code for the band edges and the permittivity, and pydefect 0.10.1 for the correction", "known_error": "Twenty donors' levels were 0.15 eV from measured ones on average, but the seven deeper than 0.1 eV were 0.4 off and the worst 1.4; formation energies were 0.5 eV off for Schottky and Frenkel pairs, nearly all in halides, and a like calculation of neutral oxygen vacancies was 0.8 eV off; those tests had no larger supercell."}, "notes": ["Charges from +1 to −1 were calculated, in a supercell of 56 atoms whose images lie 10.5 Å apart. There, at one mean-value k-point, away from Γ, VASP relaxed 15 defect structures with PBEsol, and then, with r²SCAN+rVV10, the best at each charge that the defect held. A relaxation stops, often at its first step in the second functional, once it is predicted to gain under 4 meV more in the first or 8 meV in the second, and that gain is counted. One that runs out of steps may have up to 50 meV left. The size correction (after Kumagai and Oba) uses a static permittivity of 9 to 26 by axis.", "Only the nearest neighbours are listed, so longer bonds may be left out. In such a compound of Bi, HSE06's gap may be too wide as well as too narrow, and the levels' depths err with it. The edges' error also passes into the formation energies of charged states, and of those with a shallow or localised carrier.", "The remaining notes are on the crystal's structure and ground state.", "Without spin–orbit coupling, a wide gap in r²SCAN+rVV10 of an oxide of Bi is typically within about 10% of the measured edge of absorption.", "With spin–orbit coupling a gap in r²SCAN+rVV10 is usually too narrow, so it needn't be nearer the real one than the gap without."], "caution": "Some of these results are doubtful; see the notes after them.", "structure": {"cell": {"a": 19.22, "b": 4.328, "c": 5.991, "beta": 93.55}, "sites": [["Sr", "4i", 0.2349, 0, 0.2605], ["Bi", "4i", 0.101, 0, 0.8121], ["Bi", "4i", 0.4248, 0, 0.7258], ["O", "4i", 0.0914, 0, 0.1713], ["O", "4i", 0.2056, 0, 0.8501], ["O", "4i", 0.3267, 0, 0.5764], ["O", "4i", 0.4057, 0, 0.0739]], "relaxed_in": "r²SCAN+rVV10", "starting_structure": "a calculated one from the Materials Project"}, "values": {"host_band_gap_eV": 3.73, "stable_charges": [1, 0], "further_charges_may_be_stable": true, "transition_levels": [{"charges": "+1/0", "above_valence_band_eV": 3.7, "below_conduction_band_eV": 0.03, "kind": "shallow donor"}], "formation_energy_with_fermi_level_at_valence_band_top_eV": {"+1": -2.34, "0": 1.36}, "formation_energy_with_fermi_level_in_mid_gap_eV": -0.47, "growth_for_these_energies": {"favours_the_defect": "most", "chemical_potentials_from_elements_at_0_K_eV": {"La": -6.34, "Sr": -4.36}, "in_equilibrium_with": ["elemental Bi", "solid La₃Bi₅O₁₂ (structure by analogy)"]}}, "ground_state": {"method": "r²SCAN+rVV10", "program": "our DFT code", "energy_above_hull_meV_per_atom": 0, "magnetic_order": "none"}, "notes_on_the_results": {"notes": ["Aligned by the mean electrostatic potential, HSE06's valence-band top lies 0.52 eV below r²SCAN+rVV10's, and its conduction-band bottom 0.18 eV above r²SCAN+rVV10's, whose gap is 3.03 eV with the supercell's settings. These values leave out spin–orbit coupling, which narrows the ground state's gap by 0.17 eV. Unless it is said below, a deep level stays put while those edges move, so its depth changes by that edge's shift.", "With r²SCAN+rVV10, VASP also relaxed the states that are stable or nearly so in a larger supercell, of 140 atoms whose images lie 14.5 Å apart, and corrected them likewise. That changed their energies by −0.01 eV at +1. The results include those changes, while the structures and any other state's energy are the first cell's. Counting from the valence-band top, the first cell alone gave (+1/0) shallow, about 0.034 eV from the conduction-band bottom by a hydrogen-like model.", "The level (+1/0) is shallow: no deeper state of its electron was found by a search that began in PBEsol, and a hydrogen-like model with a calculated band mass of 0.46 free-electron masses binds it by roughly 0.034 eV.", "At a charge of +1, it has 7 O at 2.40 to 2.75 Å, where Sr had 7 O at 2.49 to 2.78 Å.", "Where La has a partly filled d or f shell, its levels are less sure, since r²SCAN misplaces such a shell. At a charge of −1 the extra electrons spread widely from each of the search's usual starting structures that settled in PBEsol, whose conduction band lies too low. So four distorted starting structures were relaxed again at a k-point where that band lies 0.39 eV higher. None gave a settled structure with those electrons localised in the gap. A DX centre isn't ruled out.", "O₂ is taken as no richer than at 1000 K and 1 bar, and all else is at 0 K. With the Fermi level less than 2.34 eV above the valence-band top its energy is below zero, so it would form until it had pushed the Fermi level back."]}, "run_times": {"this_property": ["Our DFT code, r²SCAN single point, 2 runs (14 atoms): 7 s (36 k-points) and 18 s (160 k-points) on 4 vCPUs (AMD EPYC).", "Our DFT code, r²SCAN single point with band energies (14 atoms, 36 k-points, bands at 94 k-points): 7 s on 16 vCPUs (AMD EPYC).", "Our DFT code, r²SCAN single point with band energies, 3 runs (14 atoms): from 8 s (100 k-points, bands at 4 k-points) to 13 s (36 k-points, bands at 32 k-points) on 4 vCPUs (AMD EPYC), summing to 32 s.", "Our DFT code, HSE06 single point with band energies (14 atoms, 25 k-points, bands at 9 k-points): 52 s on 16 vCPUs (AMD EPYC).", "Our DFT code, r²SCAN DFPT Γ-point phonons, permittivity and Born charges with their ground state (14 atoms, 36 k-points, further k-points of its own for the field's response): 56 s on 4 vCPUs (AMD EPYC 9R45).", "pydefect, finite-size charge corrections, 15 runs: 2 to 4 s each on 4 vCPUs (AMD EPYC), summing to 40 s.", "Its runs, timed or not, include those on the perfect crystal, and any on an element, but not those behind its hull of competing phases."]}}